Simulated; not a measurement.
{"material": "amorphous Ta₀.₈Nd₀.₂O₂.₃ on GaN", "family": "amorphous insulators on GaN and silicon carbide", "design": {"channel": "GaN", "host": "Ta", "guest": "Nd", "share": 0.2, "nitrogen": 0}, "what": "one periodic stack of amorphous Ta₀.₈Nd₀.₂O₂.₃ and GaN(0001), with two interfaces", "formula": "Ga120Nd6Ta24H18N120O78", "method": "Quenched from the melt with the learned potential PET-MAD, and partly relaxed in r²SCAN (our DFT code) with the channel's inner planes held. The barriers use this stack's line-up, HSE06 edges for the channel, and dielectric-dependent PBE0 edges for the vibrating glass. The channel is two mirrored halves, whose backs are capped with hydrogen and face each other across a gap.", "check_against_measurements": {"summary": "Barriers for holes were compared with 18 photoemission values from three groups, mostly of simple oxides on GaN. A change of insulator within one group's values was 0.63 eV off, against 1.03 eV for predicting no change, but among the metal oxides alone it was hardly better than predicting no change. Barriers for electrons failed the same check (1.6 eV off, no better than no change), and oxynitrides, the interface's own dipole and the other properties are unchecked.", "properties": {"barrier for holes": {"bar": "missed, with an error in a change of 0.63 eV, where 0.5 was allowed and predicting no change gives 1.03", "least_change_taken_as_resolved": "0.65 eV"}}, "failed": {"barrier for electrons": "an error in a change of 1.63 eV, against a bar of 0.50 and 1.60 for predicting no change"}}, "known_limit": "Against 12 measured cases on GaN and SiC, ten of this method's conduction edges were within about 0.8 eV, as often high as low. MgO's was about 3 eV too low, and that of an oxide of Al and Ti 1.5 eV too high. So a change in the barrier for electrons between insulators was no better than predicting none. Where our DFT code holds a lanthanide's 4f shell in the core, it uses pslibrary's PAW files with an added f projector. That projector was set by agreement with VASP, so a repeat in VASP isn't wholly independent.", "caveats": ["The learned potential treated Nd as La. DFT has Nd with its 4f shell in the core, so the edges leave out any 4f levels.", "By our own rule, a cell is partly crystallised if its cations' strongest Bragg peak is over half a perfect crystal's. Glassy ones have 0.15 to 0.4 of it, and some lie between.", "The hybrid's gaps of these glasses can miss those of real films by about 2 eV either way. Silica's is 9.9 eV against a measured 8.9 (Afanas'ev and Stesmans, 2000), and MgO's barriers on GaN are 2.3 eV for holes and 0.1 for electrons, against a measured 1.2 and 2.8 (Supardan and colleagues, 2019)."], "against_photoemission": "This very pair wasn't compared. In the check's Ta₂O₅ on GaN, the insulator's conduction edge over the channel's valence edge is 0.78 eV above one group's measured value, and the barrier for holes is 0.44 eV above one group's measured value. This design may miss by another amount.", "quench_ps": 13.8, "partly_crystallised": false, "strongest_bragg_peak_of_the_cations": 0.288, "barriers_ev": {"electrons": 1.598, "holes": 0.884}, "r2scan_gap_at_one_k_point_ev": 2.34, "largest_force_left_ev_angstrom": 0.169, "structure_from_learned_potential": {"lattice_angstrom": [[9.567, 5.524, 0.0], [-9.567, 5.524, 0.0], [0.0, 0.0, 46.308]], "sites_fractional": [["Ga", 0.0009, 0.5034, 0.6058], ["Ga", 0.1648, 0.8355, 0.605], ["Ga", 0.0016, 0.0024, 0.6075], ["Ga", 0.1675, 0.333, 0.6068], ["Ga", 0.3368, 0.67, 0.6037], ["Ga", 0.3343, 0.1673, 0.6063], ["Ga", 0.5023, 0.4979, 0.6068], ["Ga", 0.6673, 0.8371, 0.6059], ["Ga", 0.4991, 0.9988, 0.602], ["Ga", 0.6657, 0.3328, 0.6035], ["Ga", 0.8319, 0.67, 0.6052], ["Ga", 0.8369, 0.1692, 0.6048], ["N", 0.1676, 0.6695, 0.5918], ["N", 0.332, 0.0009, 0.5917], ["N", 0.1692, 0.1697, 0.5926], ["N", 0.3353, 0.4993, 0.5929], ["N", 0.5013, 0.8332, 0.5907], ["N", 0.4998, 0.3328, 0.5911], ["N", 0.6639, 0.6679, 0.5925], ["N", 0.8345, 0.0015, 0.5922], ["N", 0.6687, 0.1676, 0.5906], ["N", 0.8341, 0.5024, 0.5927], ["N", 0.9978, 0.8349, 0.5919], ["N", 0.0036, 0.3374, 0.5923], ["Ga", 0.1667, 0.6672, 0.5496], ["Ga", 0.3326, 0.0005, 0.5495], ["Ga", 0.1669, 0.1671, 0.5503], ["Ga", 0.3337, 0.499, 0.5502], ["Ga", 0.5006, 0.8329, 0.5489], ["Ga", 0.4993, 0.3331, 0.5495], ["Ga", 0.6658, 0.6666, 0.5501], ["Ga", 0.8338, 1.0, 0.5501], ["Ga", 0.6676, 0.1671, 0.549], ["Ga", 0.8338, 0.5007, 0.5498], ["Ga", 0.9996, 0.8341, 0.5499], ["Ga", 0.001, 0.3339, 0.5499], ["N", 0.0, 0.5, 0.536], ["N", 0.1667, 0.8333, 0.536], ["N", 0.0, 0.0, 0.536], ["N", 0.1667, 0.3333, 0.536], ["N", 0.3333, 0.6667, 0.536], ["N", 0.3333, 0.1667, 0.536], ["N", 0.5, 0.5, 0.536], ["N", 0.6667, 0.8333, 0.536], ["N", 0.5, 0.0, 0.536], ["N", 0.6667, 0.3333, 0.536], ["N", 0.8333, 0.6667, 0.536], ["N", 0.8333, 0.1667, 0.536], ["Ga", 0.0, 0.5, 0.4937], ["Ga", 0.1667, 0.8333, 0.4937], ["Ga", 0.0, 0.0, 0.4937], ["Ga", 0.1667, 0.3333, 0.4937], ["Ga", 0.3333, 0.6667, 0.4937], ["Ga", 0.3333, 0.1667, 0.4937], ["Ga", 0.5, 0.5, 0.4937], ["Ga", 0.6667, 0.8333, 0.4937], ["Ga", 0.5, 0.0, 0.4937], ["Ga", 0.6667, 0.3333, 0.4937], ["Ga", 0.8333, 0.6667, 0.4937], ["Ga", 0.8333, 0.1667, 0.4937], ["N", 0.1667, 0.6667, 0.4799], ["N", 0.3333, 1.0, 0.4799], ["N", 0.1667, 0.1667, 0.4799], ["N", 0.3333, 0.5, 0.4799], ["N", 0.5, 0.8333, 0.4799], ["N", 0.5, 0.3333, 0.4799], ["N", 0.6667, 0.6667, 0.4799], ["N", 0.8333, 1.0, 0.4799], ["N", 0.6667, 0.1667, 0.4799], ["N", 0.8333, 0.5, 0.4799], ["N", 0.0, 0.8333, 0.4799], ["N", 1.0, 0.3333, 0.4799], ["Ga", 0.1667, 0.6667, 0.4376], ["Ga", 0.3333, 1.0, 0.4376], ["Ga", 0.1667, 0.1667, 0.4376], ["Ga", 0.3333, 0.5, 0.4376], ["Ga", 0.5, 0.8333, 0.4376], ["Ga", 0.5, 0.3333, 0.4376], ["Ga", 0.6667, 0.6667, 0.4376], ["Ga", 0.8333, 1.0, 0.4376], ["Ga", 0.6667, 0.1667, 0.4376], ["Ga", 0.8333, 0.5, 0.4376], ["Ga", 0.0, 0.8333, 0.4376], ["Ga", 1.0, 0.3333, 0.4376], ["N", 0.0, 0.5, 0.4238], ["N", 0.1667, 0.8333, 0.4238], ["N", 0.0, 0.0, 0.4238], ["N", 0.1667, 0.3333, 0.4238], ["N", 0.3333, 0.6667, 0.4238], ["N", 0.3333, 0.1667, 0.4238], ["N", 0.5, 0.5, 0.4238], ["N", 0.6667, 0.8333, 0.4238], ["N", 0.5, 0.0, 0.4238], ["N", 0.6667, 0.3333, 0.4238], ["N", 0.8333, 0.6667, 0.4238], ["N", 0.8333, 0.1667, 0.4238], ["Ga", 0.0, 0.5, 0.3816], ["Ga", 0.1667, 0.8333, 0.3816], ["Ga", 0.0, 0.0, 0.3816], ["Ga", 0.1667, 0.3333, 0.3816], ["Ga", 0.3333, 0.6667, 0.3816], ["Ga", 0.3333, 0.1667, 0.3816], ["Ga", 0.5, 0.5, 0.3816], ["Ga", 0.6667, 0.8333, 0.3816], ["Ga", 0.5, 0.0, 0.3816], ["Ga", 0.6667, 0.3333, 0.3816], ["Ga", 0.8333, 0.6667, 0.3816], ["Ga", 0.8333, 0.1667, 0.3816], ["N", 0.1667, 0.6667, 0.3677], ["N", 0.3333, 1.0, 0.3677], ["N", 0.1667, 0.1667, 0.3677], ["N", 0.3333, 0.5, 0.3677], ["N", 0.5, 0.8333, 0.3677], ["N", 0.5, 0.3333, 0.3677], ["N", 0.6667, 0.6667, 0.3677], ["N", 0.8333, 1.0, 0.3677], ["N", 0.6667, 0.1667, 0.3677], ["N", 0.8333, 0.5, 0.3677], ["N", 0.0, 0.8333, 0.3677], ["N", 1.0, 0.3333, 0.3677], ["H", 0.3333, 1.0, 0.3457], ["H", 0.1667, 0.1667, 0.3457], ["H", 0.3333, 0.5, 0.3457], ["H", 0.5, 0.8333, 0.3457], ["H", 0.6667, 0.6667, 0.3457], ["H", 0.6667, 0.1667, 0.3457], ["H", 0.8333, 0.5, 0.3457], ["H", 0.0, 0.8333, 0.3457], ["H", 1.0, 0.3333, 0.3457], ["Ga", 0.0003, 0.5026, 0.0001], ["Ga", 0.1671, 0.8345, 0.0004], ["Ga", 0.0016, 0.0007, 0.0012], ["Ga", 0.1679, 0.3343, 0.0019], ["Ga", 0.3335, 0.6654, 0.0009], ["Ga", 0.336, 0.1673, 0.0011], ["Ga", 0.5015, 0.5015, 0.9981], ["Ga", 0.6669, 0.8335, 0.0006], ["Ga", 0.5017, 0.002, 0.0011], ["Ga", 0.6647, 0.3332, 0.0009], ["Ga", 0.8348, 0.6677, 0.9992], ["Ga", 0.8351, 0.1668, 0.0021], ["N", 0.1669, 0.6684, 0.0139], ["N", 0.334, 0.9989, 0.0143], ["N", 0.1691, 0.168, 0.0143], ["N", 0.3353, 0.4999, 0.0142], ["N", 0.4988, 0.8329, 0.0139], ["N", 0.4991, 0.3351, 0.0142], ["N", 0.6694, 0.6681, 0.0132], ["N", 0.8347, 0.9989, 0.0147], ["N", 0.6687, 0.1683, 0.0146], ["N", 0.8331, 0.5004, 0.0133], ["N", 0.9998, 0.8333, 0.014], ["N", 0.0005, 0.3366, 0.0143], ["Ga", 0.1668, 0.667, 0.0561], ["Ga", 0.3334, 0.9997, 0.0563], ["Ga", 0.1673, 0.1668, 0.0564], ["Ga", 0.3345, 0.5001, 0.0561], ["Ga", 0.4998, 0.8332, 0.0561], ["Ga", 0.4998, 0.3341, 0.056], ["Ga", 0.6671, 0.6665, 0.0556], ["Ga", 0.8335, 0.9994, 0.0565], ["Ga", 0.6669, 0.1671, 0.0565], ["Ga", 0.8334, 0.5002, 0.0558], ["Ga", 0.9997, 0.833, 0.0561], ["Ga", 0.0001, 0.3342, 0.0564], ["N", 0.0, 0.5, 0.0699], ["N", 0.1667, 0.8333, 0.0699], ["N", 0.0, 0.0, 0.0699], ["N", 0.1667, 0.3333, 0.0699], ["N", 0.3333, 0.6667, 0.0699], ["N", 0.3333, 0.1667, 0.0699], ["N", 0.5, 0.5, 0.0699], ["N", 0.6667, 0.8333, 0.0699], ["N", 0.5, 0.0, 0.0699], ["N", 0.6667, 0.3333, 0.0699], ["N", 0.8333, 0.6667, 0.0699], ["N", 0.8333, 0.1667, 0.0699], ["Ga", 0.0, 0.5, 0.1122], ["Ga", 0.1667, 0.8333, 0.1122], ["Ga", 0.0, 0.0, 0.1122], ["Ga", 0.1667, 0.3333, 0.1122], ["Ga", 0.3333, 0.6667, 0.1122], ["Ga", 0.3333, 0.1667, 0.1122], ["Ga", 0.5, 0.5, 0.1122], ["Ga", 0.6667, 0.8333, 0.1122], ["Ga", 0.5, 0.0, 0.1122], ["Ga", 0.6667, 0.3333, 0.1122], ["Ga", 0.8333, 0.6667, 0.1122], ["Ga", 0.8333, 0.1667, 0.1122], ["N", 0.1667, 0.6667, 0.126], ["N", 0.3333, 1.0, 0.126], ["N", 0.1667, 0.1667, 0.126], ["N", 0.3333, 0.5, 0.126], ["N", 0.5, 0.8333, 0.126], ["N", 0.5, 0.3333, 0.126], ["N", 0.6667, 0.6667, 0.126], ["N", 0.8333, 1.0, 0.126], ["N", 0.6667, 0.1667, 0.126], ["N", 0.8333, 0.5, 0.126], ["N", 0.0, 0.8333, 0.126], ["N", 1.0, 0.3333, 0.126], ["Ga", 0.1667, 0.6667, 0.1683], ["Ga", 0.3333, 1.0, 0.1683], ["Ga", 0.1667, 0.1667, 0.1683], ["Ga", 0.3333, 0.5, 0.1683], ["Ga", 0.5, 0.8333, 0.1683], ["Ga", 0.5, 0.3333, 0.1683], ["Ga", 0.6667, 0.6667, 0.1683], ["Ga", 0.8333, 1.0, 0.1683], ["Ga", 0.6667, 0.1667, 0.1683], ["Ga", 0.8333, 0.5, 0.1683], ["Ga", 0.0, 0.8333, 0.1683], ["Ga", 1.0, 0.3333, 0.1683], ["N", 0.0, 0.5, 0.1821], ["N", 0.1667, 0.8333, 0.1821], ["N", 0.0, 0.0, 0.1821], ["N", 0.1667, 0.3333, 0.1821], ["N", 0.3333, 0.6667, 0.1821], ["N", 0.3333, 0.1667, 0.1821], ["N", 0.5, 0.5, 0.1821], ["N", 0.6667, 0.8333, 0.1821], ["N", 0.5, 0.0, 0.1821], ["N", 0.6667, 0.3333, 0.1821], ["N", 0.8333, 0.6667, 0.1821], ["N", 0.8333, 0.1667, 0.1821], ["Ga", 0.0, 0.5, 0.2243], ["Ga", 0.1667, 0.8333, 0.2243], ["Ga", 0.0, 0.0, 0.2243], ["Ga", 0.1667, 0.3333, 0.2243], ["Ga", 0.3333, 0.6667, 0.2243], ["Ga", 0.3333, 0.1667, 0.2243], ["Ga", 0.5, 0.5, 0.2243], ["Ga", 0.6667, 0.8333, 0.2243], ["Ga", 0.5, 0.0, 0.2243], ["Ga", 0.6667, 0.3333, 0.2243], ["Ga", 0.8333, 0.6667, 0.2243], ["Ga", 0.8333, 0.1667, 0.2243], ["N", 0.1667, 0.6667, 0.2382], ["N", 0.3333, 1.0, 0.2382], ["N", 0.1667, 0.1667, 0.2382], ["N", 0.3333, 0.5, 0.2382], ["N", 0.5, 0.8333, 0.2382], ["N", 0.5, 0.3333, 0.2382], ["N", 0.6667, 0.6667, 0.2382], ["N", 0.8333, 1.0, 0.2382], ["N", 0.6667, 0.1667, 0.2382], ["N", 0.8333, 0.5, 0.2382], ["N", 0.0, 0.8333, 0.2382], ["N", 1.0, 0.3333, 0.2382], ["H", 0.3333, 1.0, 0.2602], ["H", 0.1667, 0.1667, 0.2602], ["H", 0.3333, 0.5, 0.2602], ["H", 0.5, 0.8333, 0.2602], ["H", 0.6667, 0.6667, 0.2602], ["H", 0.6667, 0.1667, 0.2602], ["H", 0.8333, 0.5, 0.2602], ["H", 0.0, 0.8333, 0.2602], ["H", 1.0, 0.3333, 0.2602], ["O", 0.5052, 0.3272, 0.9116], ["O", 0.0609, 0.8366, 0.9108], ["Ta", 0.5214, 0.1961, 0.9335], ["Ta", 0.1824, 0.0026, 0.9353], ["Ta", 0.1255, 0.8511, 0.6832], ["Nd", 0.848, 0.2582, 0.8746], ["O", 0.0311, 0.0248, 0.9614], ["Ta", 0.3102, 0.7162, 0.7282], ["O", 0.6338, 0.385, 0.7979], ["O", 0.8552, 0.1138, 0.8177], ["O", 0.8313, 0.03, 0.916], ["Ta", 0.6634, 0.8577, 0.6852], ["O", 0.6368, 0.3207, 0.9618], ["O", 0.1412, 0.1382, 0.9159], ["O", 0.72, 0.3354, 0.8511], ["O", 0.6578, 0.8495, 0.6457], ["O", 0.6604, 0.1653, 0.9161], ["O", 0.8851, 0.6102, 0.8306], ["O", 0.3345, 0.6641, 0.6441], ["O", 0.1385, 0.3295, 0.9619], ["Ta", 0.6947, 0.4065, 0.7602], ["O", 0.5156, 0.5201, 0.9595], ["O", 0.3889, 0.9225, 0.741], ["O", 0.9466, 0.7224, 0.6989], ["O", 0.5793, 0.4684, 0.7433], ["O", 0.3546, 0.1834, 0.6461], ["O", 0.8286, 0.1886, 0.6444], ["O", 0.3384, 0.0505, 0.9123], ["O", 0.1243, 0.6018, 0.9097], ["O", 0.2009, 0.5446, 0.7019], ["Nd", 0.0524, 0.1369, 0.6855], ["O", 0.4305, 0.2273, 0.8372], ["O", 0.1056, 0.1357, 0.8022], ["Nd", 0.6339, 0.5796, 0.9208], ["O", 0.5261, 0.8776, 0.9111], ["O", 0.844, 0.9136, 0.6954], ["Nd", 0.0691, 0.827, 0.8557], ["O", 0.727, 0.0212, 0.8658], ["O", 0.8144, 0.6746, 0.6449], ["O", 0.6144, 0.6676, 0.6933], ["O", 0.3166, 0.7418, 0.8661], ["O", 0.5164, 0.9984, 0.6418], ["O", 0.5819, 0.7208, 0.8806], ["Ta", 0.6538, 0.1459, 0.6608], ["O", 0.1496, 0.8397, 0.9602], ["Ta", 0.1251, 0.2677, 0.7731], ["O", 0.0554, 0.4919, 0.8515], ["O", 0.5872, 0.4998, 0.8655], ["O", 0.841, 0.1431, 0.9627], ["O", 0.6663, 0.0131, 0.7539], ["O", 0.3297, 0.496, 0.8499], ["O", 0.2352, 0.7852, 0.6972], ["O", 0.4809, 0.0156, 0.8618], ["O", 0.3018, 0.6284, 0.9618], ["O", 0.1918, 0.6686, 0.7582], ["Ta", 0.5272, 0.6252, 0.8439], ["O", 0.0456, 0.2226, 0.8638], ["O", 0.0162, 0.0316, 0.6456], ["Ta", 0.7706, 0.1406, 0.7854], ["O", 0.9334, 0.1651, 0.7622], ["O", 0.3379, 0.1374, 0.9613], ["Ta", 0.9918, 0.1563, 0.9357], ["O", 0.8305, 0.3292, 0.7838], ["Ta", 0.9873, 0.658, 0.9328], ["Ta", 0.3889, 0.4303, 0.7372], ["O", 0.1263, 0.4137, 0.7906], ["Nd", 0.3155, 0.2716, 0.8749], ["Ta", 0.0005, 0.0768, 0.8374], ["O", 0.5304, 0.7912, 0.8321], ["O", 0.2779, 0.4854, 0.9066], ["Ta", 0.5617, 0.0442, 0.726], ["O", 0.8705, 0.554, 0.7579], ["O", 0.5176, 0.4675, 0.6459], ["Ta", 0.1695, 0.4937, 0.938], ["O", 0.5278, 0.0268, 0.9612], ["O", 0.6569, 0.8536, 0.9613], ["O", 0.6865, 0.4533, 0.6894], ["O", 0.0055, 0.3174, 0.9175], ["O", 0.6268, 0.6013, 0.8152], ["O", 0.5051, 0.8401, 0.7077], ["O", 0.1511, 0.8478, 0.6442], ["Ta", 0.6974, 0.4752, 0.8347], ["O", 0.172, 0.0212, 0.6981], ["Ta", 0.4366, 0.0687, 0.8274], ["Ta", 0.7657, 0.6391, 0.6827], ["O", 0.1654, 0.3569, 0.6485], ["Ta", 0.6572, 0.9926, 0.938], ["Ta", 0.5485, 0.8844, 0.869], ["O", 0.3924, 0.3424, 0.6999], ["Ta", 0.181, 0.5253, 0.6624], ["O", 0.9026, 0.8853, 0.8436], ["O", 0.8553, 0.6647, 0.9588], ["O", 0.3383, 0.3514, 0.7736], ["O", 0.1554, 0.0622, 0.8559], ["O", 0.8505, 0.5656, 0.9067], ["O", 0.3962, 0.6019, 0.7394], ["Nd", 0.0255, 0.5518, 0.794], ["O", 0.0154, 0.5235, 0.9591], ["O", 0.2593, 0.9191, 0.821], ["O", 0.6476, 0.3038, 0.6437], ["O", 0.7053, 0.0653, 0.6937], ["Ta", 0.2146, 0.5579, 0.873], ["O", 0.1812, 0.3019, 0.7318], ["O", 0.5336, 0.1597, 0.6909], ["Ta", 0.4924, 0.3183, 0.6698], ["O", 0.5846, 0.0891, 0.8029], ["O", 0.0259, 0.5226, 0.6462], ["O", 0.6295, 0.2269, 0.7429]]}, "structure_after_r2scan": {"lattice_angstrom": [[9.567, 5.524, 0.0], [-9.567, 5.524, 0.0], [0.0, 0.0, 46.308]], "sites_fractional": [["Ga", 0.0002, 0.5006, 0.6064], ["Ga", 0.1635, 0.8322, 0.6046], ["Ga", 0.9997, 0.999, 0.6072], ["Ga", 0.1663, 0.3313, 0.6071], ["Ga", 0.3359, 0.6657, 0.6043], ["Ga", 0.3309, 0.1663, 0.6061], ["Ga", 0.5058, 0.4967, 0.6099], ["Ga", 0.6684, 0.8356, 0.6073], ["Ga", 0.4971, 0.9954, 0.6019], ["Ga", 0.6639, 0.3295, 0.6041], ["Ga", 0.8335, 0.6669, 0.6035], ["Ga", 0.8343, 0.1666, 0.6051], ["N", 0.1676, 0.6663, 0.5917], ["N", 0.3308, 0.0, 0.5918], ["N", 0.1666, 0.168, 0.5922], ["N", 0.3378, 0.4964, 0.5937], ["N", 0.5014, 0.8301, 0.5912], ["N", 0.4991, 0.3328, 0.592], ["N", 0.6631, 0.666, 0.5931], ["N", 0.8328, 0.9996, 0.5923], ["N", 0.6662, 0.1647, 0.5905], ["N", 0.8331, 0.4967, 0.5921], ["N", 0.9987, 0.8334, 0.591], ["N", 0.0019, 0.3344, 0.5925], ["Ga", 0.1666, 0.6666, 0.5498], ["Ga", 0.3325, 0.0006, 0.5496], ["Ga", 0.1664, 0.167, 0.5503], ["Ga", 0.3344, 0.4984, 0.5508], ["Ga", 0.5008, 0.8324, 0.5493], ["Ga", 0.4994, 0.3339, 0.5501], ["Ga", 0.6648, 0.6663, 0.5506], ["Ga", 0.8334, 0.9997, 0.5503], ["Ga", 0.6674, 0.167, 0.5491], ["Ga", 0.8337, 0.4994, 0.5498], ["Ga", 0.9999, 0.8343, 0.5495], ["Ga", 0.0007, 0.3336, 0.5502], ["N", 0.0, 0.5, 0.536], ["N", 0.1667, 0.8333, 0.536], ["N", 0.0, 0.0, 0.536], ["N", 0.1667, 0.3333, 0.536], ["N", 0.3333, 0.6667, 0.536], ["N", 0.3333, 0.1667, 0.536], ["N", 0.5, 0.5, 0.536], ["N", 0.6667, 0.8333, 0.536], ["N", 0.5, 0.0, 0.536], ["N", 0.6667, 0.3333, 0.536], ["N", 0.8333, 0.6667, 0.536], ["N", 0.8333, 0.1667, 0.536], ["Ga", 0.0, 0.5, 0.4937], ["Ga", 0.1667, 0.8333, 0.4937], ["Ga", 0.0, 0.0, 0.4937], ["Ga", 0.1667, 0.3333, 0.4937], ["Ga", 0.3333, 0.6667, 0.4937], ["Ga", 0.3333, 0.1667, 0.4937], ["Ga", 0.5, 0.5, 0.4937], ["Ga", 0.6667, 0.8333, 0.4937], ["Ga", 0.5, 0.0, 0.4937], ["Ga", 0.6667, 0.3333, 0.4937], ["Ga", 0.8333, 0.6667, 0.4937], ["Ga", 0.8333, 0.1667, 0.4937], ["N", 0.1667, 0.6667, 0.4799], ["N", 0.3333, 1.0, 0.4799], ["N", 0.1667, 0.1667, 0.4799], ["N", 0.3333, 0.5, 0.4799], ["N", 0.5, 0.8333, 0.4799], ["N", 0.5, 0.3333, 0.4799], ["N", 0.6667, 0.6667, 0.4799], ["N", 0.8333, 1.0, 0.4799], ["N", 0.6667, 0.1667, 0.4799], ["N", 0.8333, 0.5, 0.4799], ["N", 0.0, 0.8333, 0.4799], ["N", 1.0, 0.3333, 0.4799], ["Ga", 0.1667, 0.6667, 0.4376], ["Ga", 0.3333, 1.0, 0.4376], ["Ga", 0.1667, 0.1667, 0.4376], ["Ga", 0.3333, 0.5, 0.4376], ["Ga", 0.5, 0.8333, 0.4376], ["Ga", 0.5, 0.3333, 0.4376], ["Ga", 0.6667, 0.6667, 0.4376], ["Ga", 0.8333, 1.0, 0.4376], ["Ga", 0.6667, 0.1667, 0.4376], ["Ga", 0.8333, 0.5, 0.4376], ["Ga", 0.0, 0.8333, 0.4376], ["Ga", 1.0, 0.3333, 0.4376], ["N", 0.0, 0.5, 0.4238], ["N", 0.1667, 0.8333, 0.4238], ["N", 0.0, 0.0, 0.4238], ["N", 0.1667, 0.3333, 0.4238], ["N", 0.3333, 0.6667, 0.4238], ["N", 0.3333, 0.1667, 0.4238], ["N", 0.5, 0.5, 0.4238], ["N", 0.6667, 0.8333, 0.4238], ["N", 0.5, 0.0, 0.4238], ["N", 0.6667, 0.3333, 0.4238], ["N", 0.8333, 0.6667, 0.4238], ["N", 0.8333, 0.1667, 0.4238], ["Ga", 0.0, 0.5, 0.3816], ["Ga", 0.1667, 0.8333, 0.3816], ["Ga", 0.0, 0.0, 0.3816], ["Ga", 0.1667, 0.3333, 0.3816], ["Ga", 0.3333, 0.6667, 0.3816], ["Ga", 0.3333, 0.1667, 0.3816], ["Ga", 0.5, 0.5, 0.3816], ["Ga", 0.6667, 0.8333, 0.3816], ["Ga", 0.5, 0.0, 0.3816], ["Ga", 0.6667, 0.3333, 0.3816], ["Ga", 0.8333, 0.6667, 0.3816], ["Ga", 0.8333, 0.1667, 0.3816], ["N", 0.1667, 0.6667, 0.3677], ["N", 0.3333, 1.0, 0.3677], ["N", 0.1667, 0.1667, 0.3677], ["N", 0.3333, 0.5, 0.3677], ["N", 0.5, 0.8333, 0.3677], ["N", 0.5, 0.3333, 0.3677], ["N", 0.6667, 0.6667, 0.3677], ["N", 0.8333, 1.0, 0.3677], ["N", 0.6667, 0.1667, 0.3677], ["N", 0.8333, 0.5, 0.3677], ["N", 0.0, 0.8333, 0.3677], ["N", 1.0, 0.3333, 0.3677], ["H", 0.3333, 1.0, 0.3457], ["H", 0.1667, 0.1667, 0.3457], ["H", 0.3333, 0.5, 0.3457], ["H", 0.5, 0.8333, 0.3457], ["H", 0.6667, 0.6667, 0.3457], ["H", 0.6667, 0.1667, 0.3457], ["H", 0.8333, 0.5, 0.3457], ["H", 0.0, 0.8333, 0.3457], ["H", 1.0, 0.3333, 0.3457], ["Ga", 0.0001, 0.5034, 0.9996], ["Ga", 0.1667, 0.8352, 0.9999], ["Ga", 0.0017, 0.0015, 0.001], ["Ga", 0.1684, 0.3359, 0.0018], ["Ga", 0.3335, 0.6659, 0.0004], ["Ga", 0.3361, 0.1687, 0.0007], ["Ga", 0.5018, 0.5025, 0.9971], ["Ga", 0.667, 0.834, 0.0009], ["Ga", 0.5013, 0.0024, 0.001], ["Ga", 0.6641, 0.3337, 0.0004], ["Ga", 0.8337, 0.6679, 0.9985], ["Ga", 0.8352, 0.1678, 0.0025], ["N", 0.1668, 0.6691, 0.0136], ["N", 0.3336, 0.9998, 0.014], ["N", 0.1693, 0.1691, 0.0141], ["N", 0.3358, 0.5011, 0.014], ["N", 0.4984, 0.8335, 0.0139], ["N", 0.4992, 0.3359, 0.014], ["N", 0.6695, 0.6684, 0.0132], ["N", 0.8355, 0.0001, 0.0149], ["N", 0.6684, 0.169, 0.0146], ["N", 0.833, 0.5011, 0.013], ["N", 0.9995, 0.8336, 0.0137], ["N", 0.001, 0.3382, 0.0142], ["Ga", 0.1668, 0.6671, 0.0558], ["Ga", 0.3332, 0.9997, 0.0561], ["Ga", 0.1673, 0.1671, 0.0563], ["Ga", 0.3347, 0.5003, 0.0559], ["Ga", 0.4996, 0.8332, 0.056], ["Ga", 0.4997, 0.3343, 0.0558], ["Ga", 0.667, 0.6663, 0.0554], ["Ga", 0.8336, 0.9994, 0.0565], ["Ga", 0.6667, 0.1673, 0.0564], ["Ga", 0.8333, 0.5003, 0.0556], ["Ga", 0.9994, 0.8328, 0.0558], ["Ga", 0.0003, 0.3346, 0.0563], ["N", 0.0, 0.5, 0.0699], ["N", 0.1667, 0.8333, 0.0699], ["N", 0.0, 0.0, 0.0699], ["N", 0.1667, 0.3333, 0.0699], ["N", 0.3333, 0.6667, 0.0699], ["N", 0.3333, 0.1667, 0.0699], ["N", 0.5, 0.5, 0.0699], ["N", 0.6667, 0.8333, 0.0699], ["N", 0.5, 0.0, 0.0699], ["N", 0.6667, 0.3333, 0.0699], ["N", 0.8333, 0.6667, 0.0699], ["N", 0.8333, 0.1667, 0.0699], ["Ga", 0.0, 0.5, 0.1122], ["Ga", 0.1667, 0.8333, 0.1122], ["Ga", 0.0, 0.0, 0.1122], ["Ga", 0.1667, 0.3333, 0.1122], ["Ga", 0.3333, 0.6667, 0.1122], ["Ga", 0.3333, 0.1667, 0.1122], ["Ga", 0.5, 0.5, 0.1122], ["Ga", 0.6667, 0.8333, 0.1122], ["Ga", 0.5, 0.0, 0.1122], ["Ga", 0.6667, 0.3333, 0.1122], ["Ga", 0.8333, 0.6667, 0.1122], ["Ga", 0.8333, 0.1667, 0.1122], ["N", 0.1667, 0.6667, 0.126], ["N", 0.3333, 1.0, 0.126], ["N", 0.1667, 0.1667, 0.126], ["N", 0.3333, 0.5, 0.126], ["N", 0.5, 0.8333, 0.126], ["N", 0.5, 0.3333, 0.126], ["N", 0.6667, 0.6667, 0.126], ["N", 0.8333, 1.0, 0.126], ["N", 0.6667, 0.1667, 0.126], ["N", 0.8333, 0.5, 0.126], ["N", 0.0, 0.8333, 0.126], ["N", 1.0, 0.3333, 0.126], ["Ga", 0.1667, 0.6667, 0.1683], ["Ga", 0.3333, 1.0, 0.1683], ["Ga", 0.1667, 0.1667, 0.1683], ["Ga", 0.3333, 0.5, 0.1683], ["Ga", 0.5, 0.8333, 0.1683], ["Ga", 0.5, 0.3333, 0.1683], ["Ga", 0.6667, 0.6667, 0.1683], ["Ga", 0.8333, 1.0, 0.1683], ["Ga", 0.6667, 0.1667, 0.1683], ["Ga", 0.8333, 0.5, 0.1683], ["Ga", 0.0, 0.8333, 0.1683], ["Ga", 1.0, 0.3333, 0.1683], ["N", 0.0, 0.5, 0.1821], ["N", 0.1667, 0.8333, 0.1821], ["N", 0.0, 0.0, 0.1821], ["N", 0.1667, 0.3333, 0.1821], ["N", 0.3333, 0.6667, 0.1821], ["N", 0.3333, 0.1667, 0.1821], ["N", 0.5, 0.5, 0.1821], ["N", 0.6667, 0.8333, 0.1821], ["N", 0.5, 0.0, 0.1821], ["N", 0.6667, 0.3333, 0.1821], ["N", 0.8333, 0.6667, 0.1821], ["N", 0.8333, 0.1667, 0.1821], ["Ga", 0.0, 0.5, 0.2243], ["Ga", 0.1667, 0.8333, 0.2243], ["Ga", 0.0, 0.0, 0.2243], ["Ga", 0.1667, 0.3333, 0.2243], ["Ga", 0.3333, 0.6667, 0.2243], ["Ga", 0.3333, 0.1667, 0.2243], ["Ga", 0.5, 0.5, 0.2243], ["Ga", 0.6667, 0.8333, 0.2243], ["Ga", 0.5, 0.0, 0.2243], ["Ga", 0.6667, 0.3333, 0.2243], ["Ga", 0.8333, 0.6667, 0.2243], ["Ga", 0.8333, 0.1667, 0.2243], ["N", 0.1667, 0.6667, 0.2382], ["N", 0.3333, 1.0, 0.2382], ["N", 0.1667, 0.1667, 0.2382], ["N", 0.3333, 0.5, 0.2382], ["N", 0.5, 0.8333, 0.2382], ["N", 0.5, 0.3333, 0.2382], ["N", 0.6667, 0.6667, 0.2382], ["N", 0.8333, 1.0, 0.2382], ["N", 0.6667, 0.1667, 0.2382], ["N", 0.8333, 0.5, 0.2382], ["N", 0.0, 0.8333, 0.2382], ["N", 1.0, 0.3333, 0.2382], ["H", 0.3333, 1.0, 0.2602], ["H", 0.1667, 0.1667, 0.2602], ["H", 0.3333, 0.5, 0.2602], ["H", 0.5, 0.8333, 0.2602], ["H", 0.6667, 0.6667, 0.2602], ["H", 0.6667, 0.1667, 0.2602], ["H", 0.8333, 0.5, 0.2602], ["H", 0.0, 0.8333, 0.2602], ["H", 1.0, 0.3333, 0.2602], ["O", 0.5046, 0.3246, 0.9109], ["O", 0.0584, 0.8391, 0.91], ["Ta", 0.52, 0.1961, 0.933], ["Ta", 0.1837, 0.0039, 0.9347], ["Ta", 0.1055, 0.8052, 0.6821], ["Nd", 0.8395, 0.2527, 0.8768], ["O", 0.0319, 0.0276, 0.9613], ["Ta", 0.2972, 0.6777, 0.7273], ["O", 0.5986, 0.3583, 0.7996], ["O", 0.7963, 0.0735, 0.8142], ["O", 0.8344, 0.0361, 0.9165], ["Ta", 0.6804, 0.8674, 0.6872], ["O", 0.6358, 0.321, 0.9615], ["O", 0.1422, 0.1414, 0.9153], ["O", 0.7187, 0.3299, 0.8511], ["O", 0.6704, 0.8507, 0.6474], ["O", 0.6648, 0.1686, 0.9164], ["O", 0.8742, 0.5979, 0.8272], ["O", 0.3322, 0.6524, 0.6443], ["O", 0.1384, 0.333, 0.9618], ["Ta", 0.6666, 0.3717, 0.7623], ["O", 0.5143, 0.5204, 0.9589], ["O", 0.3445, 0.8817, 0.7339], ["O", 0.9186, 0.6915, 0.6952], ["O", 0.5262, 0.4031, 0.7453], ["O", 0.3366, 0.1875, 0.6459], ["O", 0.8114, 0.179, 0.6443], ["O", 0.3402, 0.0421, 0.9133], ["O", 0.1259, 0.608, 0.9092], ["O", 0.214, 0.5011, 0.7028], ["Nd", 0.0947, 0.1323, 0.6843], ["O", 0.3992, 0.2047, 0.8424], ["O", 0.034, 0.0883, 0.8028], ["Nd", 0.6302, 0.565, 0.9189], ["O", 0.5401, 0.8844, 0.9108], ["O", 0.8603, 0.9672, 0.6983], ["Nd", 0.0292, 0.8058, 0.8564], ["O", 0.7559, 0.0131, 0.8653], ["O", 0.8197, 0.6518, 0.6422], ["O", 0.6496, 0.6841, 0.696], ["O", 0.3411, 0.7511, 0.8677], ["O", 0.5057, 0.9872, 0.6417], ["O", 0.5839, 0.7135, 0.882], ["Ta", 0.6402, 0.1358, 0.661], ["O", 0.1465, 0.84, 0.9597], ["Ta", 0.0726, 0.2271, 0.7743], ["O", 0.0657, 0.5182, 0.8496], ["O", 0.5956, 0.5015, 0.8653], ["O", 0.8421, 0.1472, 0.9632], ["O", 0.6124, 0.9629, 0.7559], ["O", 0.3263, 0.496, 0.8497], ["O", 0.1978, 0.7055, 0.6923], ["O", 0.5135, 0.0233, 0.862], ["O", 0.3025, 0.6307, 0.9613], ["O", 0.1686, 0.6293, 0.7552], ["Ta", 0.5264, 0.6171, 0.8443], ["O", 0.0207, 0.2196, 0.8596], ["O", 0.0114, 0.0149, 0.6451], ["Ta", 0.724, 0.1164, 0.7832], ["O", 0.8863, 0.151, 0.7598], ["O", 0.3367, 0.1402, 0.9609], ["Ta", 0.9941, 0.1603, 0.9363], ["O", 0.7965, 0.3117, 0.7864], ["Ta", 0.9867, 0.6612, 0.9324], ["Ta", 0.3484, 0.3905, 0.7409], ["O", 0.0805, 0.3767, 0.7916], ["Nd", 0.2555, 0.2542, 0.8702], ["Ta", 0.9322, 0.0385, 0.8394], ["O", 0.5415, 0.7891, 0.8325], ["O", 0.2701, 0.4821, 0.9054], ["Ta", 0.5299, 0.0078, 0.726], ["O", 0.8343, 0.5277, 0.758], ["O", 0.5371, 0.4738, 0.6503], ["Ta", 0.1698, 0.4969, 0.9375], ["O", 0.5261, 0.0266, 0.9612], ["O", 0.6595, 0.8574, 0.962], ["O", 0.6617, 0.4198, 0.6929], ["O", 0.0039, 0.3192, 0.9171], ["O", 0.6079, 0.5819, 0.814], ["O", 0.4987, 0.8157, 0.7081], ["O", 0.1451, 0.8284, 0.6437], ["Ta", 0.6878, 0.4622, 0.8338], ["O", 0.1674, 0.9756, 0.6978], ["Ta", 0.4179, 0.0539, 0.8319], ["Ta", 0.7382, 0.5981, 0.678], ["O", 0.1617, 0.3527, 0.6482], ["Ta", 0.661, 0.9969, 0.9392], ["Ta", 0.5654, 0.8818, 0.8692], ["O", 0.3555, 0.3122, 0.7001], ["Ta", 0.1788, 0.5208, 0.6639], ["O", 0.8522, 0.8449, 0.8443], ["O", 0.8523, 0.6634, 0.9581], ["O", 0.2883, 0.3187, 0.7774], ["O", 0.097, 0.0366, 0.8564], ["O", 0.8525, 0.5724, 0.9052], ["O", 0.385, 0.5755, 0.744], ["Nd", 0.0003, 0.5286, 0.7923], ["O", 0.0149, 0.526, 0.9585], ["O", 0.2401, 0.9008, 0.8302], ["O", 0.6294, 0.2895, 0.6437], ["O", 0.6763, 0.0546, 0.695], ["Ta", 0.2179, 0.57, 0.8726], ["O", 0.1443, 0.2532, 0.7337], ["O", 0.5028, 0.1436, 0.6899], ["Ta", 0.4739, 0.2955, 0.6734], ["O", 0.5364, 0.0735, 0.8009], ["O", 0.0204, 0.5106, 0.6467], ["O", 0.6158, 0.1918, 0.7443]]}, "definitions": "The barrier for holes is the channel's valence edge less the insulator's, and that for electrons is the insulator's conduction edge less the channel's. By our own rule, the glass's valence edge passes over one filled level for every 20 anions, which in oxides usually puts it 0.2 to 0.7 eV under the highest, and with nitrogen can put it further. Its conduction edge passes over up to as many empty levels that are spread over fewer than ten atoms.", "run_times": ["r²SCAN and HSE06 on the channel's crystal in our DFT code (4 atoms): 11 s on 16 vCPUs (Intel Xeon).", "melt, quench and vibrations of the glass with PET-MAD, 6 runs (99 atoms): 1,035 to 1,217 s each on 4 vCPUs (Intel Xeon).", "r²SCAN relaxation of the glass in our DFT code, 6 runs (99 atoms): 221 to 870 s each on 16 vCPUs (AMD EPYC, Intel Xeon).", "levels of the glass in our DFT code, once with HSE06 and twice with dielectric-dependent PBE0, 6 runs (99 atoms): 238 to 509 s each on 16 vCPUs (AMD EPYC, Intel Xeon).", "melt and quench of the insulator on the channel with PET-MAD, 10 runs (276 atoms): 773 to 1,729 s each on 16 vCPUs (AMD EPYC, Intel Xeon).", "r²SCAN relaxation of the stack in our DFT code, 10 runs (366 atoms): 447 to 1,585 s each on 16 vCPUs (AMD EPYC, Intel Xeon)."]}